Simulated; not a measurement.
{"formula": "RbK2CoO4", "space_group": "I-42m", "property": "band gap", "method": {"name": "HSE06, without phonons or spin–orbit coupling", "program": "dft", "known_error": "In our tests on 44 magnetic insulators of 3d metals, HSE06 missed the measured gap, mostly an edge of absorption, by 0.7 eV on average, and was usually too wide."}, "notes": ["Whether the gap is direct is judged in the zone of the magnetic cell, which is 4 times as large as the crystal's primitive cell and folds its bands.", "The remaining notes are on the crystal's structure and ground state.", "r²SCAN+U can choose the wrong magnetic order, or give one to a crystal that really has none."], "structure": {"cell": {"a": 6.367, "c": 7.318}, "sites": [["Rb", "2a", 0, 0, 0], ["K", "4d", 0, 0.5, 0.25], ["Co", "2b", 0, 0, 0.5], ["O", "8i", 0.1725, 0.1725, 0.3949]], "relaxed_in": "r²SCAN+U (U = 2.3 eV on Co)", "starting_structure": "a calculated one from the Alexandria database"}, "values": {"band_gap_eV": 2.38, "gap_type": "indirect, but nearly direct", "least_direct_gap_eV": 2.4, "sizes_of_the_largest_moments_within_atomic_spheres_μB": {"Co": 2.42, "O": 0.29}}, "ground_state": {"method": "r²SCAN+U", "program": "dft", "energy_above_hull_meV_per_atom": 88, "band_gap_eV": 1.35, "magnetic_order": "antiferromagnetic"}, "run_times": {"this_property": ["HSE06 single point with band energies (32 atoms, 16 k-points, bands at 3 k-points, spin-polarised): 97 s on 32 vCPUs (Intel Xeon)."]}}